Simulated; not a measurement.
{"material": "amorphous Fe₃₀Co₂₇Cr₂₇Nb₁₆", "nominal_atomic_percent": {"Co": 27.0, "Cr": 27.0, "Fe": 30.0, "Nb": 16.0}, "how_its_cells_were_made": "The learned potential PET-OMat-S 1.0 cooled 4 melts of about 100 atoms (starting temperature 1600 to 1800 K) at 12 to 43 K/ps, with its pressure corrected to DFT's, to 45% of their starting temperature, and then to 300 K in a few ps. VASP, in r²SCAN at one k-point, with collinear spin from a ferromagnetic start, then relaxed each glass's atoms and volume at 0 K. So fast a quench leaves more disorder than a real glass has, and the composition may really crystallise or unmix.", "cell": "Number 4 of 4. One cell's values scatter about the glass's.", "atoms_in_the_cell": {"Co": 28, "Cr": 28, "Fe": 31, "Nb": 16}, "structure": {"method": "A learned potential's quench, relaxed in r²SCAN by VASP.", "cubic_cell_side_angstrom": 11.005, "positions_angstrom": {"Co": [[2.39, 3.65, 6.17], [4.26, 4.19, 4.93], [10.09, 2.94, 0.18], [6.39, 2.49, 8.55], [0.77, 4.53, 10.44], [3.18, 4.0, 10.76], [7.02, 5.29, 1.18], [1.74, 5.75, 1.48], [3.22, 6.0, 6.33], [2.13, 9.01, 9.85], [7.84, 7.63, 0.91], [7.64, 2.07, 3.54], [9.93, 9.06, 1.0], [6.16, 0.52, 2.09], [0.8, 2.94, 4.21], [5.75, 5.6, 6.19], [2.28, 9.74, 3.23], [3.62, 10.53, 8.48], [3.97, 0.52, 3.17], [0.65, 7.62, 0.19], [10.6, 5.71, 3.37], [8.69, 0.04, 2.79], [4.2, 2.22, 1.18], [0.98, 7.16, 6.37], [5.72, 9.12, 0.91], [6.5, 9.71, 5.85], [7.07, 4.75, 8.03], [9.54, 8.32, 3.17]], "Cr": [[7.75, 6.03, 9.89], [4.32, 4.29, 7.92], [9.64, 4.41, 9.16], [5.09, 2.6, 3.52], [1.43, 9.56, 7.34], [5.48, 6.76, 0.02], [4.9, 7.82, 6.1], [7.29, 9.2, 2.7], [7.88, 3.57, 10.51], [4.26, 2.11, 6.77], [1.64, 1.01, 2.52], [5.42, 9.08, 7.81], [8.2, 5.4, 5.78], [0.97, 0.37, 5.1], [10.98, 4.84, 5.76], [8.06, 10.0, 8.2], [0.46, 9.16, 5.11], [6.98, 7.46, 4.77], [0.28, 2.64, 6.58], [9.19, 7.94, 9.71], [0.41, 3.85, 2.01], [1.48, 0.34, 9.52], [5.96, 10.65, 9.68], [9.34, 3.62, 4.44], [8.78, 3.9, 2.09], [6.64, 4.68, 3.78], [8.98, 3.18, 7.16], [6.02, 7.07, 2.49]], "Fe": [[8.26, 1.58, 1.1], [6.2, 1.56, 10.89], [1.29, 9.86, 0.89], [5.29, 6.53, 8.51], [5.48, 4.31, 10.29], [4.55, 6.46, 4.16], [10.4, 0.42, 0.47], [0.59, 7.47, 8.86], [10.06, 8.58, 7.3], [8.4, 6.35, 2.93], [6.77, 8.37, 9.82], [5.99, 0.63, 4.65], [10.93, 2.26, 9.06], [9.73, 1.27, 4.76], [4.34, 8.64, 9.95], [2.08, 1.09, 7.29], [2.74, 8.03, 4.81], [2.14, 3.03, 8.63], [0.78, 7.81, 2.66], [10.59, 9.84, 9.61], [6.4, 3.13, 1.63], [2.83, 1.78, 4.77], [7.98, 10.21, 0.21], [9.81, 7.13, 5.22], [3.03, 7.85, 7.8], [2.72, 3.34, 2.76], [5.92, 0.48, 7.41], [7.9, 0.93, 6.26], [9.73, 6.18, 7.66], [10.28, 1.85, 2.49], [10.88, 10.36, 2.93]], "Nb": [[2.09, 5.58, 4.05], [8.53, 1.33, 9.38], [6.55, 3.12, 5.99], [4.32, 5.02, 1.83], [7.51, 7.52, 7.39], [2.85, 6.34, 10.13], [4.87, 9.27, 3.53], [3.29, 7.81, 1.55], [10.28, 0.25, 7.29], [1.35, 5.25, 7.97], [9.91, 5.88, 0.72], [3.75, 10.41, 5.9], [8.83, 9.7, 5.21], [4.08, 1.82, 9.48], [1.63, 2.17, 0.26], [3.74, 10.75, 0.69]]}}, "density": {"method": "The volume that VASP's r²SCAN gave after the learned potential's quench.", "known_error": "Against 31 measured amorphous metals it was 3% high on average, and its root-mean-square error in a change was 9%.", "g_per_cm3": 7.88}}